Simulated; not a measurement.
{"formula": "NiMnSe2", "space_group": "P4/mmm", "property": "orbital make-up of the electronic states", "method": {"name": "r²SCAN+rVV10, with Löwdin's projections of the states", "program": "our DFT code", "known_error": "In our tests on 61 crystals, our DFT code and VASP agreed within 0.05 eV on a centre and 1 point on a share nine times in ten, but another choice of orbitals often changes a share by 10 to 60% of itself, and typically moves a centre by 0.1 eV, or by 0.3 for an early metal's d and 0.7 for a metal's p."}, "notes": ["Our DFT code projects the states on free atoms' orbitals, made orthogonal by Löwdin's method, and our own script averages over energy, so counts and shares are approximate.", "A shell's centre is the mean energy of the middle 80% of its filled states, over all its element's atoms, and its marks are the means around their 10% and 90% points. Its count includes its share of the bonds, so a formally empty shell has one too.", "Energies are from the Fermi level, and states are counted down to −12 eV, or −17 for Se 4p. A shell may have gaps between its marks, so its centre is a mean and needn't be a level. Weight in a distant band can pull a mark far out, and the centre too.", "Densities of states are of both spins, and are converged to about 5%, except beside narrow peaks and in dips. Those at the Fermi level are averaged over about 0.1 eV, so beside a steep edge they take in its tail.", "The rest of the states lies in shells that aren't named, such as most elements' outer s, or in no orbital, as between the atoms. Most metals' empty p shells aren't projected on, so their neighbours' counts and shares take in part of that weight.", "These states are calculated without spin–orbit coupling, which would split Se 4p.", "The remaining notes are on the crystal's structure and ground state.", "Without a U, r²SCAN+rVV10 can turn an insulating sulfide or selenide with moments into a metal, as r²SCAN did GaV₄S₈ in our tests, though most such metals had no gap in HSE06 either.", "r²SCAN+rVV10 can give a metal moments that are too large, or that the real one lacks, and can choose the wrong order."], "caution": "The crystal's structure or ground state is in some doubt; see the notes after the results.", "structure": {"cell": {"a": 3.696, "c": 5.229}, "sites": [["Ni", "1a", 0, 0, 0], ["Mn", "1d", 0.5, 0.5, 0.5], ["Se", "1b", 0, 0, 0.5], ["Se", "1c", 0.5, 0.5, 0]], "relaxed_in": "r²SCAN+rVV10", "starting_structure": "a calculated one from the Alexandria database"}, "values": {"filled_shells": {"Ni 3d": {"electrons_per_atom": 8.6, "centre_eV": -2.71, "lower_mark_eV": -4.5, "upper_mark_eV": -1.6}, "Mn 3d": {"electrons_per_atom": 5.4, "centre_eV": -2.92, "lower_mark_eV": -4.6, "upper_mark_eV": -0.9}, "Se 4p": {"electrons_per_atom": 4.9, "centre_eV": -3.6, "lower_mark_eV": -5.8, "upper_mark_eV": -1.0}}, "states_at_the_fermi_level_per_eV_per_atom": 0.11, "mean_states_per_eV_per_atom_in_ranges_from_the_fermi_level": {"−1.5 to 0 eV": 0.55, "−0.3 to 0 eV": 0.14, "0 to 0.3 eV": 0.17, "0 to 1.5 eV": 0.34}, "shares_at_the_fermi_level_percent": {"Ni 3d": 45, "Se 4p": 35, "Mn 3d": 11, "the rest": 10}, "states_at_the_fermi_level_per_eV_per_atom_of_its_element": {"Ni 3d": 0.2, "Mn 3d": 0.048, "Se 4p": 0.077}}, "ground_state": {"method": "r²SCAN+rVV10", "program": "our DFT code", "energy_above_hull_meV_per_atom": 92, "magnetic_order": "antiferromagnetic"}, "notes_on_the_results": {"notes": ["Within 1.5 eV of the Fermi level the density of states, per eV and atom and averaged over about 0.1 eV, is highest (0.96) at the lower end of that range. Within 1.5 eV of the Fermi level it is lowest (0.083) at the upper end of that range.", "The remaining notes are on the crystal's structure and ground state.", "The crystal's relaxation moved far from the starting structure.", "The crystal's relaxation began in space group P4mm with 4 atoms in the primitive cell, and ended within 0.03 Å of the higher symmetry of space group P4/mmm.", "The crystal's strongest bonds, judged by their lengths, formed layers before its relaxation, and now form a three-dimensional network.", "Another structure of this formula, one from the Materials Project in space group P-3m1, lies 87 meV per atom below the crystal.", "In its magnetic order, a distortion strains the crystal by up to 0.7%, which is averaged out in the structure that is given."]}, "run_times": {"this_property": ["Our DFT code, r²SCAN+rVV10 single point with density of states (8 atoms, 360 k-points, 2,178-point k-mesh for the density of states, spin-polarised): 2.0 min on 16 vCPUs (Intel Xeon)."]}}